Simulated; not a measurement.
{"formula": "C9H4Ag2N2O3", "space_group": "C2/c", "property": "band gap under pressure", "method": {"name": "r²SCAN+rVV10, from cells of slightly less and more volume with the shape and atoms relaxed, at 0 K", "program": "dft", "known_error": "In our tests of r²SCAN on nine mostly stiff crystals without moments, the gap's dE/d ln V was on average 1.0 eV from the measured one and its dE/dP 7 meV per GPa, though a soft crystal's error per GPa can be many times that."}, "notes": ["Its molecules, chains or layers are only weakly bound to one another, so the modulus, and any slope per GPa, is rough.", "The remaining notes are on the crystal's structure and ground state.", "r²SCAN+rVV10 puts Cu's and Ag's filled d levels too high, so such a compound's gap is typically 0.6 to 1.1 eV too narrow, and can close."], "caution": "Some of these results are doubtful; see the notes after them.", "values": {"gap_slope_with_pressure_meV_per_GPa": 76.1, "gap_slope_with_log_volume_eV": -1.23, "least_direct_gap_slope_with_log_volume_eV": -1.02, "hydrostatic_bulk_modulus_GPa": 16.2}, "structure": {"cell": {"a": 13.42, "b": 22.439, "c": 7.23, "beta": 112.33}, "sites": [["Ag", "4a", 0, 0, 0], ["Ag", "4e", 0, 0.1034, 0.25], ["Ag", "8f", 0.1731, 0.0378, 0.8471], ["C", "8f", 0.0251, 0.3793, 0.5117], ["C", "8f", 0.0368, 0.318, 0.5484], ["C", "8f", 0.0718, 0.4083, 0.0051], ["C", "8f", 0.109, 0.4137, 0.4988], ["C", "8f", 0.1352, 0.2916, 0.5782], ["C", "8f", 0.1392, 0.047, 0.5171], ["C", "8f", 0.2079, 0.079, 0.4893], ["C", "8f", 0.2072, 0.3864, 0.5262], ["C", "8f", 0.2199, 0.325, 0.5687], ["O", "8f", 0.0448, 0.1878, 0.077], ["O", "8f", 0.1148, 0.1054, 0.0288], ["O", "8f", 0.1244, 0.1854, 0.865], ["N", "8f", 0.0947, 0.1608, 0.9867], ["N", "8f", 0.1484, 0.4333, 0.0109], ["H", "8f", 0.0291, 0.2913, 0.9452], ["H", "8f", 0.099, 0.4611, 0.4702], ["H", "8f", 0.1448, 0.2445, 0.6128], ["H", "8f", 0.2025, 0.1953, 0.4028]], "relaxed_in": "r²SCAN+rVV10", "starting_structure": "a measured one from the Crystallography Open Database"}, "ground_state": {"method": "r²SCAN+rVV10", "program": "dft", "energy_above_hull_meV_per_atom": 589, "band_gap_eV": 1.75, "magnetic_order": "none"}, "notes_on_the_results": {"notes": ["With 2% less and more volume (steps of 0.02 in ln V), and the shape and atoms relaxed, the pressure changes by +0.34 and −0.31 GPa, which is a bulk modulus of 16.2 GPa. Each 1% of volume changes a by −0.01%, b by 0.16% and c by 0.55%, and the angles too.", "The r²SCAN+rVV10 gap changes by +25 meV when squeezed and by −24 meV when stretched, so dE/d ln V is −1.23 eV and dE/dP is 76.1 meV per GPa.", "The least direct gap changes by +22 meV when squeezed and by −18 meV when stretched, so its dE/d ln V is −1.02 eV and its dE/dP is 62.8 meV per GPa.", "Its elastic constants didn't settle whether the structure is mechanically stable, and these results are for it with its symmetry kept.", "The remaining notes are on the crystal's structure and ground state.", "The crystal's relaxation moved far from the starting structure."]}, "run_times": {"this_property": ["r²SCAN+rVV10 relaxation in a fixed cell, 9 runs (80 atoms, 45 k-points): from 18 s (1 step) to 3.5 min (8 steps) on 16 vCPUs, summing to 16 min.", "r²SCAN+rVV10 single point with band energies, 3 runs (80 atoms, 12 k-points): from 20 s (bands at 31 k-points) to 46 s (bands at 32 k-points) on 16 vCPUs, summing to 1.8 min.", "Together these used 4.7 vCPU-hours."]}}